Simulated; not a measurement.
{"formula": "Ba6Bi3As", "space_group": "P2_1/c", "property": "refractive index and optical absorption", "method": {"name": "r²SCAN with spin–orbit coupling, by independent particles, with the shift that would give HSE06's gap without the coupling, and without excitons, local fields or phonons", "program": "dft", "known_error": "In our tests it missed 15 measured gaps of compounds of Tl, Pb or Bi by 0.4 eV on average, mostly too low, and eight refractive indices were 4% too high."}, "notes": ["Each transition is smeared by 0.1 eV, which limits how well an onset is placed.", "The remaining notes are on the crystal's structure and ground state.", "The ground state's two gaps alone don't show whether spin–orbit coupling has inverted the bands.", "Without spin–orbit coupling, the gap in r²SCAN+rVV10 of a compound of Pb, Bi or Po can be far wider than the real one, as it is in PbTe and Bi₂Te₃.", "With spin–orbit coupling a gap in r²SCAN+rVV10 is usually too narrow, unless the bands are inverted, so it needn't be nearer the real one than the gap without."], "values": {"refractive_index_at_long_wavelengths": 3.07, "electronic_permittivity": 9.44, "refractive_index_at_589_nm": 3.27, "refractive_index_at_589_nm_by_polarisation": {"along b": 3.21, "at 8° from a": 3.21, "nearly perpendicular to the ab plane": 3.4}, "birefringence_at_long_wavelengths": 0.104, "birefringence_at_589_nm": 0.197, "abbe_number": null, "onset_of_direct_absorption_at_1_per_μm_eV": 0.95, "onset_above_band_gap_eV": 0.26, "onset_of_direct_absorption_at_10_per_μm_eV": 1.5, "direct_absorption_at_589_nm_per_μm": 31, "efficiency_of_an_ideal_solar_cell_0.5_μm_thick_by_direct_absorption_percent": 20.5}, "structure": {"cell": {"a": 8.513, "b": 9.192, "c": 14.72, "beta": 125.18}, "sites": [["Ba", "4e", 0.1255, 0.1798, 0.4328], ["Ba", "4e", 0.2545, 0.6956, 0.4286], ["Ba", "4e", 0.4047, 0.0732, 0.2588], ["Bi", "2a", 0, 0, 0], ["Bi", "4e", 0.2207, 0.0816, 0.749], ["As", "2d", 0.5, 0, 0.5]], "relaxed_in": "r²SCAN+rVV10", "starting_structure": "a calculated one from the Alexandria database"}, "ground_state": {"method": "r²SCAN+rVV10", "program": "dft", "energy_above_hull_meV_per_atom": 62, "magnetic_order": "none"}, "notes_on_the_results": {"notes": ["Every transition is moved up by 0.11 eV, which without the coupling would make the least direct gap 0.96 eV, as in HSE06. The coupling narrows r²SCAN's least direct gap by 0.26 eV, to 0.60 eV, which the shift makes 0.71 eV. It narrows r²SCAN's band gap by 0.27 eV, and the same change turns the 0.96 eV in HSE06 into 0.69 eV.", "Some polarisation reaches 1 per μm at 0.71 eV, and at 0.99 eV all of them do, a spread of 0.29 eV. The first polarisation lies at 19° from c and the last along b, 90° apart. In between, the strongest absorption falls back to 0.59 per μm, at 0.86 eV.", "Up to 8 eV, the mean ε₂, smoothed by 0.1 eV, has a peak of 9.5 at 2.1 eV.", "Light of 589 nm lies above the direct gap, so the index there is the real part of a complex one, which we haven't tested and which can change fast with the wavelength. The mean index doesn't rise from 656 nm to 486, where it is 3.56 and 2.94, so it has no Abbe number.", "Sunlight (AM1.5G) offers 60.9 mA/cm² above the band gap of 0.69 eV, of which a film 500 nm thick on a mirror, with no reflection at its front, absorbs 53.7. With only the radiative loss of a perfect absorber with that gap, a film's efficiency would be 20.5%.", "Without the coupling, by the same functional and shift, absorption would reach 1 per μm at 1.20 eV, which is 0.24 eV above its band gap of 0.96 eV; the spread between polarisations would be 0.31 eV; at 589 nm the absorption would be 30 per μm and the index 3.68; a film's efficiency would be 26.5%."]}, "run_times": {"this_property": ["r²SCAN single point (20 atoms, 12 k-points): 28 s on 4 vCPUs (AMD EPYC).", "r²SCAN single point (20 atoms, 48 k-points): 16 s on 16 vCPUs (AMD EPYC).", "r²SCAN single point with band energies, 2 runs (20 atoms, 24 k-points): 21 s (bands at 21 k-points) and 43 s (bands at 78 k-points) on 16 vCPUs (AMD EPYC).", "HSE06 single point with band energies (20 atoms, 8 k-points, bands at 5 k-points): 28 s on 32 vCPUs (AMD EPYC).", "r²SCAN+SOC single point with band energies (20 atoms, 24 k-points, with a search for the band edges over many further k-points): 57 s on 16 vCPUs (AMD EPYC).", "r²SCAN+SOC ground state and band symmetries (20 atoms, 32 k-points): 9.6 min on 16 vCPUs (AMD EPYC).", "r²SCAN+SOC single point with independent-particle optics (20 atoms, 18 k-points, 144-point k-mesh for the optics, 666 bands): 14 min on 16 vCPUs (AMD EPYC).", "r²SCAN single point with independent-particle optics, 2 runs (20 atoms, 333 bands): 71 s (36 k-points, 18-point k-mesh for the optics, k·p interpolation between the k-points) and 2.3 min (18 k-points, 144-point k-mesh for the optics) on 16 vCPUs (AMD EPYC).", "Together these used 8.1 vCPU-hours."]}}